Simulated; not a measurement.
{"formula": "Al2Si2O7", "space_group": "C2/c", "property": "surface energy and band edges", "of": {"face": "(0 0 1)", "termination": "Al, with 2 O at 0.73 Å beneath it as cut"}, "method": {"name": "r²SCAN on a slab, with HSE06 for the band edges that are marked so", "program": "dft", "known_error": "In our tests on ten faces, ionisation energies were on average 0.4 eV off in HSE06 and 0.8 in r²SCAN, and up to 1.1 and 1.7 too low (MgO), and seven faces' affinities 0.3 and 0.4 eV off on average, and up to 0.9 and 1.2; the surface energy is untested."}, "notes": ["The band edges are the crystal's own, and leave out the face's states in the gap.", "The cut breaks 15.1 Al–O (1.83 to 1.91 Å) bonds per nm², for the two new faces together.", "The slab is bare and stoichiometric. A learned potential (PET-OMat) chose its cut and starting positions, from which r²SCAN relaxed it, with its middle held. A reconstruction may have been missed.", "The remaining notes are on the crystal's structure and ground state.", "The gap in r²SCAN is typically 20 to 30% too narrow, by our tests."], "caution": "Some of these results are doubtful; see the notes after them.", "values": {"surface_energy_J_per_m2": 1.61, "ionisation_energy_eV": 6.97, "electron_affinity_eV": 0.91, "ionisation_energy_hse06_eV": 7.81, "electron_affinity_hse06_eV": 0.62, "gap_at_face_eV": 5.59, "empty_surface_states_below_conduction_bottom_eV": 0.47, "tensile_surface_stress_averaged_over_directions_N_per_m": -3.2, "outer_atoms_move_out_from_slab_middle_A": {"Al": -0.65}}, "structure": {"cell": {"a": 6.91, "b": 7.656, "c": 9.4, "beta": 111.5}, "sites": [["Al", "8f", 0.1753, 0.0743, 0.4782], ["Si", "8f", 0.2386, 0.2533, 0.7953], ["O", "4e", 0, 0.6817, 0.25], ["O", "8f", 0.1078, 0.0901, 0.1055], ["O", "8f", 0.2144, 0.4209, 0.106], ["O", "8f", 0.2192, 0.2685, 0.366]], "relaxed_in": "r²SCAN", "starting_structure": "a calculated one from the Materials Project", "slab": {"atoms": 66, "thickness_A": 26.2, "surface_cell": {"a": 5.16, "b": 5.16, "gamma": 95.9}}}, "ground_state": {"method": "r²SCAN", "program": "dft", "energy_above_hull_meV_per_atom": 8, "magnetic_order": "none"}, "notes_on_the_results": {"notes": ["The lowest of the face's empty states lies only 1.38 eV under the vacuum level, and so may reach well outside the face.", "The gap is wider than any in our tests, so the band edges may be off by more than in those."]}, "run_times": {"this_property": ["The learned potential PET-OMat, first guess at the structure, which DFT may not use (22 atoms): 19 s on 4 vCPUs (Intel Xeon).", "The learned potential PET-OMat, screening and relaxations of candidate slabs, 4 runs: from 2.0 min (at most 128 atoms, 1 face) to 15 min (at most 128 atoms, 13 faces) on 16 vCPUs (AMD EPYC), summing to 28 min.", "r²SCAN relaxation in a fixed cell (66 atoms, 8 k-points, cell with vacuum, 6 steps): 4 s on one H100 GPU.", "r²SCAN single point (66 atoms, 12 k-points, cell with vacuum): 21 s on 16 vCPUs (Intel Xeon).", "r²SCAN single point (22 atoms, 60 k-points): 23 s on 4 vCPUs (Intel Xeon Platinum 8488C).", "r²SCAN relaxation in a fixed cell, 5 runs (cell with vacuum): from 10 s (44 atoms, 16 k-points, 6 steps) to 54 s (110 atoms, 8 k-points, 6 steps) on 16 vCPUs, summing to 2.1 min.", "r²SCAN single point, 8 runs (cell with vacuum): from 4 s (44 atoms, 9 k-points) to 22 s (66 atoms, 16 k-points) on 16 vCPUs, summing to 88 s.", "r²SCAN single point, 2 runs (22 atoms): 8 s (60 k-points) and 13 s (48 k-points) on 4 vCPUs.", "r²SCAN single point with band energies, 3 runs (cell with vacuum): from 43 s (66 atoms, 16 k-points, bands at 38 k-points) to 69 s (110 atoms, 12 k-points, bands at 22 k-points) on 16 vCPUs (Intel Xeon), summing to 3.0 min.", "r²SCAN single point with band energies, 2 runs (22 atoms, 30 k-points, bands at 1 k-point): 9 s each on 4 vCPUs (Intel Xeon).", "HSE06 single point (22 atoms, 30 k-points): 7 s on 16 vCPUs (AMD EPYC).", "HSE06 single point, 3 runs (cell with vacuum): from 34 s to 54 s (both of those: 66 atoms, 6 k-points) on 16 vCPUs, summing to 2.1 min.", "Together these used 9.9 vCPU-hours and 4 s of an H100.", "These runs were for 3 cuts of its faces together."]}}